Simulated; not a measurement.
{"formula": "Li2V2O5F2", "space_group": "Cc", "property": "relaxed structure and formation energy", "method": {"name": "r²SCAN", "program": "dft", "known_error": "On oxides and halides in our tests, it missed measured formation enthalpies by 0.07 eV per atom and volumes by 1% on average. Its competing phases and elements may have used any of our builds. Put on one zero, their energies agreed within 0.13 meV per atom in nine of ten, but about one magnetic run in fifty ended in another state."}, "notes": ["The hull is built from a list of measured and predicted phases of these elements, in the same method. Most of those were relaxed by a learned potential and then loosely by DFT, which in a few left the potential's cell as it was.", "In our tests the cohesive energies of 22 transition metals missed by 0.4 eV per atom on average, and a compound carries its elements' errors in proportion.", "A label such as Li1 counts that element's sites, in the structure's order.", "The formation energy is relative to bcc Li, bcc V, O₂ molecules and F₂ molecules.", "In our tests on thirteen oxides of pentavalent V, the gap in r²SCAN was from 13% narrower than the measured one to 30% wider, and more often wider."], "caution": "Some of these results are doubtful; see the notes after them.", "structure": {"cell": {"a": 12.259, "b": 7.098, "c": 6.745, "beta": 122}, "sites": [["Li", "4a", 0, 0.0051, 0], ["Li", "4a", 0.0906, 0.2835, 0.3402], ["V", "4a", 0.1548, 0.2863, 0.9227], ["V", "4a", 0.3739, 0.0065, 0.3731], ["O", "4a", 0.035, 0.2952, 0.9764], ["O", "4a", 0.2054, 0.5013, 0.4499], ["O", "4a", 0.2744, 0.1864, 0.2153], ["O", "4a", 0.2724, 0.1656, 0.8327], ["O", "4a", 0.4211, 0.0674, 0.6702], ["F", "4a", 0.039, 0.2872, 0.5839], ["F", "4a", 0.069, 0.0237, 0.3167]], "relaxed_in": "r²SCAN", "before_relaxation": {"source": "a calculated one from the Materials Project", "space_group": "Cc", "cell": {"a": 12.114, "b": 7.268, "c": 6.88, "beta": 121.6}, "sites": [["Li", "4a", 0, 0.0166, 0], ["Li", "4a", 0.1276, 0.2693, 0.3751], ["V", "4a", 0.1832, 0.2921, 0.9445], ["V", "4a", 0.4023, 0.0099, 0.3948], ["O", "4a", 0.0561, 0.3035, 0.9942], ["O", "4a", 0.2407, 0.4966, 0.4842], ["O", "4a", 0.2942, 0.1845, 0.2364], ["O", "4a", 0.2969, 0.1651, 0.8648], ["O", "4a", 0.4421, 0.0724, 0.6921], ["F", "4a", 0.0681, 0.3004, 0.6115], ["F", "4a", 0.0704, 0.0239, 0.3169]]}}, "values": {"formation_energy_eV_per_atom": -2.657, "energy_above_hull_meV_per_atom": 72, "cohesive_energy_eV_per_atom": 5.24, "band_gap_eV": 2.47, "gap_is_direct": true, "least_direct_gap_eV": 2.47, "density_g_per_cm3": 3.12, "volume_Å3_per_atom": 11.31, "magnetic_order": "none", "dimensions_of_bonding": 3, "is_polar": true, "nearest_neighbours_Å": {"V–O": 1.6, "Li–F": 1.84, "V–F": 1.95}, "neighbours": {"Li1": "3 F (2 at 1.84 and 1 at 2.14 Å, the nearest two 134° apart) and 1 O at 2.13 Å [LiF₃O, all to one side, with angles of 82 to 159°]", "Li2": "2 F at 1.86 and 2.05 Å and 3 O (1 at 1.95, 1 at 2.06 and 1 at 2.17 Å)", "V1": "4 O at 1.60 to 2.03 Å and 2 F at 1.95 and 2.38 Å [VO₄F₂ octahedron, uneven bonds, angles 74 to 106°]", "V2": "5 O (4 at 1.66 to 1.82 and 1 at 2.22 Å) and 1 F at 2.34 Å [VO₅F octahedron, uneven bonds, angles 75 to 103°]", "O1": "2 V at 1.69 and 2.22 Å and 2 Li at 2.13 and 2.17 Å", "O2": "1 V at 1.60 Å and 1 Li at 1.95 Å", "O3": "2 V at 1.70 and 1.87 Å (148° apart)", "O4": "2 V at 1.66 and 2.03 Å (148° apart)", "O5": "2 V at 1.82 Å (136° apart) and 1 Li at 2.06 Å", "F1": "2 V at 1.95 and 2.34 Å and 2 Li at 2.05 and 2.14 Å", "F2": "3 Li (2 at 1.84 and 1 at 1.86 Å) and 1 V at 2.38 Å"}, "shortest_distances_of_other_pairs_Å": {"Li–Li": 2.78, "Li–V": 2.98, "V–V": 3.37}, "lowest_mixture_of_other_formulas": [{"formula": "V2O5", "space_group": "P4/n", "share_of_atoms": 0.636, "formation_energy_eV_per_atom": -2.478, "structure_is_from": "our own calculations"}, {"formula": "LiF", "space_group": "Fm-3m", "share_of_atoms": 0.364, "formation_energy_eV_per_atom": -3.171, "structure_is_from": "the Materials Project"}], "energy_above_that_mixture_meV_per_atom": 72}, "notes_on_the_results": {"notes": ["DFT reaches this structure both by itself and after a learned potential has taken the relaxation's first steps. No distortion of lower symmetry was looked for, except any that an order of spins or orbitals brings, so the crystal may be unstable against one.", "Through its 1 O and 3 F, Li1 shares edges with 2 Li and 2 V, and corners with 2 Li (Li–F–Li 133°) and 2 V. Through its 3 O and 2 F, Li2 shares edges with 2 Li and 2 V, and corners with 4 V. Through its 4 O and 2 F, V1 shares edges with 2 Li, and corners with 4 Li and 4 V (V–O/F–V 125 to 148°). Through its 5 O and 1 F, V2 shares edges with 2 Li, and corners with 2 Li and 6 V (V–O/F–V 125 to 148°).", "The V₂O₅ in the mixture lies 12 meV per atom below a measured form, which is in space group Pmmn (COD 2020756).", "Learned potentials relaxed some other structures of this formula and put them higher, and DFT didn't calculate them, so one may still be lower.", "No moments survive from a start with parallel spins.", "The band gap is direct, at a point near k = (0.29, 0.02, −0.56). Here k is in the reciprocal axes of the conventional cell."]}, "run_times": {"relaxation_and_ground_state": ["The learned potential PET-OMat, first guess at the structure, which DFT may not use (22 atoms): 13 s on 4 vCPUs (Intel Xeon).", "r²SCAN single point, 3 runs (22 atoms): from 11 s (48 k-points, spin-polarised) to 18 s (162 k-points) on 16 vCPUs (Intel Xeon), summing to 43 s.", "r²SCAN relaxation, 2 runs (22 atoms): 9 s (24 k-points, 7 steps) and 24 s (48 k-points, 9 steps) on 16 vCPUs (Intel Xeon).", "r²SCAN single point with band energies (22 atoms, 48 k-points, bands at 80 k-points): 18 s on 16 vCPUs (Intel Xeon).", "r²SCAN single point with band energies, 2 runs (22 atoms, 48 k-points): 25 s (bands at 15 k-points) and 31 s (bands at 20 k-points) on 4 vCPUs (Intel Xeon).", "Together these used 30 vCPU-minutes."]}}